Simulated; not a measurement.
{"material": "amorphous Si₁O₁.₂₂N₀.₅₂ on monolayer MoSe₂", "family": "amorphous insulators on monolayer channels", "design": {"channel": "MoSe2", "host": "Si", "guest": "Si", "share": 0.4, "nitrogen": 0.3}, "what": "one periodic stack of amorphous Si₁O₁.₂₂N₀.₅₂ and monolayer MoSe₂, with two interfaces", "formula": "Mo12H8N28O66Se24Si52", "method": "A stack is periodic, with one perfect trigonal prismatic sheet of 12 formula units between the two faces of a film of the insulator. The film was melted and quenched alone by the learned potential PET-MAD, with every mass set to 25 u, and four hydrogens on each face, which extra anions balance (two H₂O in an oxide). Restraints kept it within 21 Å, the anions apart, and each hydrogen on an anion near its face. That potential, with D3's dispersion, laid the sheet on the film and set the stack's height. Then r²SCAN+rVV10 relaxed its atoms for up to about eight steps at Γ, and r²SCAN at one other k-point lined up the sheet and the film's middle by the potentials at their atoms. The insulator's edges are medians over 6 cells of the glass alone, which PET-MAD quenched and r²SCAN relaxed. They are from PBE0 with 1/ε∞ of exact exchange, in one snapshot of PET-MAD's zero-point and 300 K vibrations. The sheet is cut from the 2H crystal, as r²SCAN+rVV10 relaxes that. Its edges are the free sheet's in HSE06, each moved as spin–orbit coupling moves r²SCAN's. The code is our DFT code, but for the crystal, the spin–orbit shifts and the glass's ε∞, which are VASP's.", "check_against_measurements": {"summary": "This method failed its check, against 20 barriers for holes by photoemission on MoS₂ and WS₂ of one or more layers. A change of insulator was 1.31 eV off (root mean square), where 0.5 was allowed and predicting no change gives 1.28. The values were 1.0 eV off, and the worst, one each of TiO₂ and ZnO, 2.5 eV. Three changes of channel on silica were 0.95 eV off, against 0.57. Six conduction edges by internal photoemission were from 0.4 eV too low to 1.4 eV too high. These figures are from before hydrogen was tethered to the anions in the melt. The channel's gap, which the barrier for electrons subtracts, is unchecked, as are the density, the permittivity and the bonds.", "properties": {}}, "caveats": ["The barriers rest on the dipoles of the film's faces, which the potential and the assumed amount of hydrogen set, and the standard errors leave that out. The potential feels no long-range field, and nothing keeps a film unpolarised. So a stack's barriers are for the film's middle, between faces whose own can differ by 2 eV. An insulator that is grown on a sheet may meet it quite differently, and its screening of the sheet's gap isn't included.", "A stack has a gap if r²SCAN gives it over 0.3 eV at its one k-point. The others are averaged in, and the mean is unsound if they are the majority.", "By our own rule, a cell is partly crystallised if its cations' strongest Bragg peak is over half a perfect crystal's. Glassy ones have 0.15 to 0.4 of it, and some lie between.", "The hybrid's gaps of these glasses can miss those of real films by about 2 eV either way. Silica's is 9.9 eV against a measured 8.9 (Afanas'ev and Stesmans, 2000).", "The quick quench leaves defects in some films, such as molecules of water, or silicon with under four anions."], "this_stack": {"electron_barrier_ev": 2.185, "hole_barrier_ev": 2.59, "r2scan_gap_at_one_k_point_ev": 2.001}, "mean_of_all_stacks": {"electron_barrier_ev": 2.348, "hole_barrier_ev": 2.429, "percent_with_a_gap": 68.75}, "partly_crystallised": false, "strongest_bragg_peak_of_the_cations": 0.175, "closest_pair_across_without_hydrogen": {"atoms": "Se–O", "angstrom": 3.01}, "hydrogens_on_no_anion": 0, "oxygens_with_two_or_more_hydrogens": 0, "silicons_with_under_four_anions": 3, "quench_ps": 13.8, "structure_from_learned_potential": {"lattice_angstrom": [[11.46, 0.0, 0.0], [-5.73, 9.924, 0.0], [0.0, 0.0, 26.919]], "sites_fractional": [["Mo", 0.1558, 0.6585, 0.065], ["Se", 0.8226, 0.3262, 0.0014], ["Se", 0.8232, 0.326, 0.1244], ["Mo", 0.3209, 0.9921, 0.0643], ["Se", 0.9919, 0.6603, 0.0035], ["Se", 0.9874, 0.6576, 0.1257], ["Mo", 0.1548, 0.1583, 0.0634], ["Se", 0.8229, 0.8254, 0.0021], ["Se", 0.8205, 0.8247, 0.1249], ["Mo", 0.3215, 0.4919, 0.0636], ["Se", 0.9888, 0.1584, 0.0018], ["Se", 0.9882, 0.1588, 0.1246], ["Mo", 0.4885, 0.826, 0.0641], ["Se", 0.1563, 0.4939, 0.0023], ["Se", 0.1552, 0.4903, 0.1253], ["Mo", 0.4861, 0.3237, 0.0623], ["Se", 0.1549, 0.9913, 0.0025], ["Se", 0.1544, 0.9926, 0.1255], ["Mo", 0.6545, 0.6591, 0.063], ["Se", 0.32, 0.3251, 0.0012], ["Se", 0.3214, 0.3249, 0.1245], ["Mo", 0.8221, 0.9921, 0.0633], ["Se", 0.4876, 0.6598, 0.0019], ["Se", 0.4884, 0.6586, 0.125], ["Mo", 0.6559, 0.1594, 0.0632], ["Se", 0.3207, 0.8257, 0.004], ["Se", 0.3224, 0.8263, 0.1262], ["Mo", 0.8226, 0.492, 0.0632], ["Se", 0.4874, 0.1567, 0.0016], ["Se", 0.489, 0.1598, 0.1244], ["Mo", 0.9889, 0.8255, 0.0642], ["Se", 0.6548, 0.492, 0.0016], ["Se", 0.6522, 0.4897, 0.1227], ["Mo", 0.9894, 0.3258, 0.0631], ["Se", 0.6547, 0.9917, 0.002], ["Se", 0.6563, 0.9938, 0.125], ["N", 0.307, 0.4752, 0.2706], ["O", 0.112, 0.8444, 0.5803], ["O", 0.9464, 0.1023, 0.5264], ["N", 0.0369, 0.9744, 0.7197], ["O", 0.7214, 0.488, 0.3016], ["N", 0.7336, 0.8989, 0.583], ["N", 0.2586, 0.2146, 0.7468], ["Si", 0.9495, 0.6963, 0.434], ["O", 0.1853, 0.312, 0.5619], ["O", 0.9334, 0.8784, 0.5397], ["Si", 0.4715, 0.0492, 0.5245], ["Si", 0.98, 0.5195, 0.5486], ["Si", 0.5194, 0.2215, 0.4286], ["Si", 0.3765, 0.3766, 0.7407], ["Si", 0.9701, 0.324, 0.7017], ["Si", 0.1764, 0.5435, 0.5139], ["N", 0.9092, 0.5447, 0.6024], ["Si", 0.9752, 0.6517, 0.8724], ["Si", 0.5171, 0.5167, 0.6404], ["O", 0.966, 0.4054, 0.8004], ["Si", 0.4512, 0.6909, 0.4859], ["Si", 0.0195, 0.9099, 0.5909], ["O", 0.9579, 0.9306, 0.8521], ["N", 0.502, 0.4152, 0.2489], ["O", 0.5015, 0.7686, 0.7947], ["O", 0.6594, 0.3027, 0.2235], ["O", 0.6263, 0.6745, 0.6522], ["O", 0.7725, 0.5751, 0.2201], ["N", 0.9022, 0.4877, 0.4909], ["O", 0.4317, 0.1412, 0.8044], ["O", 0.7409, 0.6587, 0.5751], ["O", 0.1635, 0.3996, 0.8552], ["N", 0.4763, 0.8263, 0.6294], ["O", 0.5728, 0.0985, 0.2861], ["O", 0.5744, 0.0082, 0.5508], ["O", 0.1827, 0.9921, 0.8061], ["Si", 0.0571, 0.8739, 0.8346], ["Si", 0.4967, 0.8325, 0.3331], ["O", 0.0128, 0.8072, 0.3885], ["O", 0.0447, 0.4185, 0.5433], ["Si", 0.7078, 0.7293, 0.4436], ["Si", 0.1031, 0.1569, 0.5447], ["O", 0.1058, 0.0732, 0.5932], ["O", 0.3426, 0.6751, 0.7153], ["N", 0.1247, 0.8115, 0.8785], ["O", 0.0124, 0.47, 0.6793], ["Si", 0.4443, 0.4871, 0.2886], ["N", 0.087, 0.8024, 0.4727], ["Si", 0.9528, 0.824, 0.6965], ["Si", 0.0768, 0.1297, 0.7335], ["Si", 0.2964, 0.3934, 0.842], ["O", 0.1428, 0.2313, 0.421], ["N", 0.5385, 0.5747, 0.339], ["O", 0.4, 0.2593, 0.4367], ["O", 0.1665, 0.5915, 0.3176], ["O", 0.7725, 0.1793, 0.3484], ["N", 0.0698, 0.3176, 0.329], ["Si", 0.5569, 0.1144, 0.8078], ["O", 0.524, 0.7605, 0.5361], ["Si", 0.9204, 0.3107, 0.3496], ["O", 0.7574, 0.8637, 0.4786], ["Si", 0.7494, 0.4776, 0.4803], ["Si", 0.2358, 0.175, 0.4433], ["O", 0.6563, 0.3573, 0.4431], ["Si", 0.1311, 0.3452, 0.3899], ["O", 0.3529, 0.7819, 0.8957], ["O", 0.2918, 0.4599, 0.3917], ["O", 0.0125, 0.1306, 0.7901], ["Si", 0.6039, 0.9293, 0.8041], ["Si", 0.9066, 0.0317, 0.8305], ["Si", 0.4409, 0.5874, 0.3874], ["O", 0.4276, 0.4498, 0.6895], ["O", 0.8892, 0.112, 0.8773], ["O", 0.695, 0.2586, 0.811], ["N", 0.064, 0.5687, 0.8817], ["O", 0.5057, 0.3951, 0.7754], ["N", 0.9496, 0.7084, 0.8152], ["O", 0.4115, 0.7033, 0.3677], ["N", 0.6862, 0.4289, 0.5373], ["O", 0.9009, 0.4248, 0.3217], ["O", 0.4036, 0.8301, 0.2869], ["Si", 0.1626, 0.4537, 0.2886], ["O", 0.2772, 0.2435, 0.8428], ["Si", 0.5276, 0.5197, 0.8112], ["O", 0.8361, 0.5843, 0.9039], ["N", 0.4934, 0.0767, 0.4602], ["Si", 0.7479, 0.7733, 0.6138], ["N", 0.7867, 0.6358, 0.456], ["Si", 0.4357, 0.9267, 0.425], ["O", 0.19, 0.138, 0.5005], ["O", 0.5468, 0.1998, 0.3709], ["N", 0.9048, 0.8357, 0.6374], ["O", 0.9556, 0.5733, 0.4044], ["O", 0.9867, 0.6622, 0.279], ["Si", 0.0969, 0.4903, 0.835], ["O", 0.0557, 0.461, 0.2472], ["Si", 0.9935, 0.4825, 0.4394], ["N", 0.5608, 0.0044, 0.8525], ["O", 0.6305, 0.8332, 0.3113], ["O", 0.8243, 0.2792, 0.727], ["O", 0.1975, 0.0439, 0.4114], ["N", 0.2279, 0.6406, 0.8109], ["O", 0.568, 0.0177, 0.7641], ["N", 0.1429, 0.6564, 0.5422], ["Si", 0.6855, 0.7363, 0.3322], ["O", 0.7536, 0.9503, 0.8067], ["O", 0.1936, 0.6842, 0.6432], ["N", 0.9846, 0.3487, 0.4092], ["Si", 0.3443, 0.7324, 0.6598], ["O", 0.7484, 0.7838, 0.3868], ["Si", 0.0219, 0.5446, 0.2902], ["Si", 0.1645, 0.8093, 0.5287], ["O", 0.4264, 0.3718, 0.5346], ["Si", 0.3353, 0.4355, 0.5524], ["Si", 0.5305, 0.3353, 0.5616], ["O", 0.8022, 0.7469, 0.2953], ["N", 0.5882, 0.4235, 0.6192], ["Si", 0.3552, 0.6518, 0.7745], ["O", 0.4512, 0.4864, 0.8656], ["O", 0.4785, 0.1767, 0.5546], ["Si", 0.0292, 0.6089, 0.6534], ["Si", 0.2923, 0.1477, 0.799], ["O", 0.4043, 0.5153, 0.6033], ["Si", 0.8132, 0.6335, 0.778], ["Si", 0.2127, 0.7247, 0.8671], ["N", 0.3211, 0.5417, 0.5115], ["O", 0.7953, 0.486, 0.7648], ["Si", 0.8356, 0.9399, 0.5299], ["Si", 0.571, 0.8773, 0.5782], ["O", 0.1507, 0.5564, 0.4553], ["Si", 0.1572, 0.8911, 0.4182], ["O", 0.0124, 0.7142, 0.6878], ["Si", 0.8329, 0.632, 0.2761], ["Si", 0.6111, 0.116, 0.3454], ["N", 0.366, 0.4979, 0.783], ["O", 0.8189, 0.7178, 0.73], ["Si", 0.7477, 0.5248, 0.5892], ["O", 0.4214, 0.8026, 0.4595], ["O", 0.2861, 0.8782, 0.4023], ["N", 0.5376, 0.9622, 0.3735], ["O", 0.3208, 0.9233, 0.5273], ["N", 0.5317, 0.6419, 0.4431], ["Si", 0.657, 0.4299, 0.2462], ["N", 0.0535, 0.2476, 0.702], ["Si", 0.8177, 0.3601, 0.776], ["O", 0.6847, 0.6233, 0.8119], ["H", 0.6264, 0.2216, 0.2444], ["H", 0.4913, 0.0148, 0.2772], ["H", 0.3112, 0.7561, 0.2914], ["H", 0.437, 0.3735, 0.2199], ["H", 0.7724, 0.6115, 0.894], ["H", 0.4282, 0.8691, 0.8834], ["H", 0.9433, 0.1281, 0.9067], ["H", 0.6207, 0.0423, 0.8829]]}, "structure_after_r2scan": {"lattice_angstrom": [[11.46, 0.0, 0.0], [-5.73, 9.924, 0.0], [0.0, 0.0, 26.919]], "sites_fractional": [["Mo", 0.1265, 0.5948, 0.0669], ["Se", 0.7935, 0.2632, 0.003], ["Se", 0.7938, 0.2621, 0.1266], ["Mo", 0.2924, 0.9286, 0.0657], ["Se", 0.9625, 0.5962, 0.0052], ["Se", 0.9587, 0.5948, 0.1279], ["Mo", 0.1262, 0.0957, 0.0651], ["Se", 0.7942, 0.7629, 0.003], ["Se", 0.7916, 0.7632, 0.1264], ["Mo", 0.2933, 0.4293, 0.065], ["Se", 0.9605, 0.0964, 0.0031], ["Se", 0.959, 0.0955, 0.1265], ["Mo", 0.4594, 0.7626, 0.0655], ["Se", 0.127, 0.4306, 0.0036], ["Se", 0.1268, 0.4269, 0.1275], ["Mo", 0.4586, 0.2612, 0.0641], ["Se", 0.126, 0.9285, 0.0039], ["Se", 0.126, 0.9295, 0.1274], ["Mo", 0.626, 0.5965, 0.0643], ["Se", 0.2919, 0.2623, 0.0028], ["Se", 0.2936, 0.2624, 0.1265], ["Mo", 0.7927, 0.9294, 0.0644], ["Se", 0.4588, 0.5967, 0.003], ["Se", 0.4602, 0.5958, 0.1269], ["Mo", 0.6266, 0.0961, 0.0647], ["Se", 0.2903, 0.7603, 0.0051], ["Se", 0.2938, 0.7629, 0.1281], ["Mo", 0.7931, 0.4288, 0.0652], ["Se", 0.4583, 0.0935, 0.0029], ["Se", 0.4604, 0.0965, 0.1266], ["Mo", 0.9595, 0.7624, 0.0658], ["Se", 0.6267, 0.429, 0.0028], ["Se", 0.6236, 0.4282, 0.1248], ["Mo", 0.9602, 0.2627, 0.0648], ["Se", 0.625, 0.9285, 0.003], ["Se", 0.6271, 0.9301, 0.1266], ["N", 0.313, 0.4885, 0.2698], ["O", 0.1165, 0.8569, 0.5798], ["O", 0.9531, 0.1158, 0.5246], ["N", 0.0456, 0.9936, 0.7185], ["O", 0.7231, 0.4941, 0.301], ["N", 0.7403, 0.9136, 0.5817], ["N", 0.2676, 0.2329, 0.747], ["Si", 0.9555, 0.709, 0.4333], ["O", 0.1913, 0.3245, 0.5605], ["O", 0.9393, 0.892, 0.5388], ["Si", 0.4772, 0.0624, 0.5235], ["Si", 0.9863, 0.5326, 0.5486], ["Si", 0.5257, 0.2341, 0.4276], ["Si", 0.3845, 0.3954, 0.7408], ["Si", 0.9823, 0.3442, 0.7022], ["Si", 0.1833, 0.5575, 0.5137], ["N", 0.9155, 0.56, 0.6019], ["Si", 0.9855, 0.6727, 0.8739], ["Si", 0.5224, 0.5313, 0.6399], ["O", 0.9752, 0.4277, 0.8042], ["Si", 0.4583, 0.7035, 0.4855], ["Si", 0.0253, 0.9236, 0.59], ["O", 0.9656, 0.9521, 0.8514], ["N", 0.4953, 0.4062, 0.2525], ["O", 0.5111, 0.7896, 0.7946], ["O", 0.6632, 0.3062, 0.2242], ["O", 0.6329, 0.6891, 0.6511], ["O", 0.761, 0.5755, 0.2186], ["N", 0.9074, 0.4991, 0.491], ["O", 0.4409, 0.1617, 0.8054], ["O", 0.748, 0.674, 0.574], ["O", 0.175, 0.4216, 0.8568], ["N", 0.4824, 0.8403, 0.6284], ["O", 0.5797, 0.1051, 0.286], ["O", 0.5794, 0.0196, 0.5491], ["O", 0.1909, 0.0109, 0.806], ["Si", 0.0652, 0.8946, 0.8354], ["Si", 0.5013, 0.8431, 0.3329], ["O", 0.0208, 0.8193, 0.3877], ["O", 0.0516, 0.4322, 0.5432], ["Si", 0.7137, 0.7417, 0.4426], ["Si", 0.1095, 0.1699, 0.543], ["O", 0.113, 0.0869, 0.5916], ["O", 0.35, 0.6939, 0.716], ["N", 0.1322, 0.8337, 0.8796], ["O", 0.0181, 0.4879, 0.6791], ["Si", 0.4468, 0.4941, 0.2884], ["N", 0.093, 0.8147, 0.4722], ["Si", 0.9609, 0.8424, 0.6959], ["Si", 0.087, 0.149, 0.7327], ["Si", 0.3059, 0.4131, 0.8424], ["O", 0.1474, 0.2397, 0.4183], ["N", 0.5427, 0.5851, 0.3382], ["O", 0.4069, 0.2735, 0.4351], ["O", 0.1716, 0.607, 0.314], ["O", 0.779, 0.1937, 0.3481], ["N", 0.0764, 0.3329, 0.3278], ["Si", 0.5667, 0.1358, 0.8081], ["O", 0.5303, 0.7701, 0.5362], ["Si", 0.9271, 0.3251, 0.3488], ["O", 0.7641, 0.8772, 0.4772], ["Si", 0.7554, 0.4901, 0.4797], ["Si", 0.2425, 0.1871, 0.4417], ["O", 0.6629, 0.3692, 0.4425], ["Si", 0.1369, 0.3565, 0.3886], ["O", 0.3668, 0.8165, 0.8956], ["O", 0.297, 0.4707, 0.3918], ["O", 0.022, 0.1513, 0.7888], ["Si", 0.6137, 0.9504, 0.8032], ["Si", 0.9153, 0.0528, 0.8291], ["Si", 0.4459, 0.5983, 0.3867], ["O", 0.4341, 0.4684, 0.6895], ["O", 0.8961, 0.1338, 0.8751], ["O", 0.704, 0.2804, 0.8114], ["N", 0.0784, 0.5943, 0.884], ["O", 0.5153, 0.4154, 0.7747], ["N", 0.9586, 0.7289, 0.8163], ["O", 0.4153, 0.7134, 0.3673], ["N", 0.6921, 0.4433, 0.5367], ["O", 0.9079, 0.4391, 0.3209], ["O", 0.4072, 0.8411, 0.2872], ["Si", 0.1679, 0.467, 0.2867], ["O", 0.2853, 0.2627, 0.843], ["Si", 0.5367, 0.5383, 0.8112], ["O", 0.8451, 0.6005, 0.9045], ["N", 0.499, 0.0895, 0.4594], ["Si", 0.7541, 0.788, 0.6128], ["N", 0.7929, 0.6486, 0.4554], ["Si", 0.4423, 0.9386, 0.4247], ["O", 0.1965, 0.1511, 0.4989], ["O", 0.5513, 0.2101, 0.3699], ["N", 0.9108, 0.8509, 0.6367], ["O", 0.9597, 0.5841, 0.4045], ["O", 0.9844, 0.6687, 0.2742], ["Si", 0.1085, 0.5135, 0.8376], ["O", 0.0586, 0.4699, 0.2454], ["Si", 0.9992, 0.4944, 0.4395], ["N", 0.5752, 0.0274, 0.8522], ["O", 0.6348, 0.8436, 0.3108], ["O", 0.839, 0.2994, 0.7296], ["O", 0.2081, 0.0555, 0.4107], ["N", 0.239, 0.6622, 0.8126], ["O", 0.5747, 0.0382, 0.764], ["N", 0.1492, 0.6699, 0.5423], ["Si", 0.6897, 0.7462, 0.3312], ["O", 0.7634, 0.9716, 0.8043], ["O", 0.2008, 0.701, 0.6432], ["N", 0.9921, 0.3622, 0.4085], ["Si", 0.3515, 0.7483, 0.6598], ["O", 0.7549, 0.7943, 0.3855], ["Si", 0.0253, 0.5561, 0.2872], ["Si", 0.1704, 0.8224, 0.5284], ["O", 0.4325, 0.3849, 0.5338], ["Si", 0.3413, 0.4485, 0.5517], ["Si", 0.5369, 0.3492, 0.5611], ["O", 0.8029, 0.7535, 0.2932], ["N", 0.5939, 0.4387, 0.6184], ["Si", 0.364, 0.6718, 0.7753], ["O", 0.4613, 0.5047, 0.8654], ["O", 0.486, 0.1908, 0.5536], ["Si", 0.0364, 0.627, 0.6529], ["Si", 0.3006, 0.1667, 0.7995], ["O", 0.4083, 0.5272, 0.6029], ["Si", 0.8235, 0.6536, 0.7785], ["Si", 0.2241, 0.7507, 0.8685], ["N", 0.327, 0.5538, 0.5104], ["O", 0.8076, 0.5069, 0.7648], ["Si", 0.8418, 0.9537, 0.5285], ["Si", 0.5767, 0.8899, 0.5772], ["O", 0.1566, 0.5708, 0.4552], ["Si", 0.1645, 0.902, 0.4177], ["O", 0.0211, 0.7331, 0.6874], ["Si", 0.8295, 0.6363, 0.2733], ["Si", 0.6174, 0.1267, 0.3453], ["N", 0.3741, 0.5171, 0.7834], ["O", 0.8286, 0.7373, 0.7304], ["Si", 0.7534, 0.5396, 0.5886], ["O", 0.429, 0.8162, 0.4601], ["O", 0.2923, 0.8872, 0.402], ["N", 0.545, 0.9733, 0.3736], ["O", 0.3261, 0.9378, 0.5268], ["N", 0.5378, 0.6542, 0.4423], ["Si", 0.6533, 0.4296, 0.2465], ["N", 0.0675, 0.2693, 0.7007], ["Si", 0.83, 0.3816, 0.7776], ["O", 0.6935, 0.6421, 0.8117], ["H", 0.6326, 0.2248, 0.2449], ["H", 0.4955, 0.0245, 0.277], ["H", 0.315, 0.7657, 0.2914], ["H", 0.4258, 0.3567, 0.2255], ["H", 0.7823, 0.6314, 0.8978], ["H", 0.4433, 0.9004, 0.881], ["H", 0.9494, 0.1493, 0.9046], ["H", 0.6353, 0.0637, 0.8826]]}, "definitions": "The barrier for holes is the channel's valence edge less the insulator's, and that for electrons is the insulator's conduction edge less the channel's. By our own rule, the glass's valence edge passes over one filled level for every 20 anions, which in oxides usually puts it 0.2 to 0.7 eV under the highest, and with nitrogen can put it further. Its conduction edge passes over up to as many empty levels that are spread over fewer than ten atoms.", "run_times": ["r²SCAN and HSE06 on the channel in our DFT code, 2 runs (3 to 12 atoms): 10 to 58 s each on 16 vCPUs (AMD EPYC).", "melt, quench and vibrations of the glass with PET-MAD, 6 runs (118 atoms): 2,823 to 2,901 s each on 4 vCPUs (AMD EPYC).", "r²SCAN relaxation of the glass in our DFT code, 6 runs (118 atoms): 81 to 374 s each on 16 vCPUs (AMD EPYC, Intel Xeon).", "levels of the glass in our DFT code, once with HSE06 and twice with dielectric-dependent PBE0, 6 runs (118 atoms): 159 to 203 s each on 16 vCPUs (AMD EPYC).", "melt and quench of the film with PET-MAD, 16 runs (154 atoms): 1,053 to 3,859 s each on 4 vCPUs (AMD EPYC, Intel Xeon).", "relaxation of the sheet on the film with PET-MAD and D3, 16 runs (190 atoms): 431 to 784 s each on 4 vCPUs (AMD EPYC, Intel Xeon).", "r²SCAN+rVV10 relaxation of the stack in our DFT code, 16 runs (190 atoms): 70 to 214 s each on 16 vCPUs (AMD EPYC, Intel Xeon)."]}